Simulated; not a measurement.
{"formula": "MnFe3P4", "space_group": "Pm", "property": "electric field gradients and quadrupole couplings", "method": {"name": "r²SCAN", "program": "dft", "known_error": "In our tests on 74 crystals, none a known magnet or with a U, 83 quadrupole couplings lay typically 10% from the measured ones, but small ones can be far off, and in four salts with nearly degenerate d orbitals Fe's Mössbauer splittings were mostly 1.6 to 3 times too large."}, "notes": ["The gradients are for atoms at rest. Vzz is the tensor's principal value of largest size. A coupling is the size of eQVzz/h, for the isotope's tabulated quadrupole moment Q (Stone, IAEA, INDC(NDS)-0833, 2021). A site's number counts its element's sites in the structure's order.", "The gradients are those of the magnetic state, whose order, uneven filling of the orbitals or slight distortion can give a site a gradient or an asymmetry that the structure's symmetry forbids. Where it makes a site's atoms differ, the largest is given. An NQR line leaves out the hyperfine field of that order, which would split it.", "The remaining notes are on the crystal's structure and ground state.", "r²SCAN puts the magnetic metals Cr, Fe and Co too low in energy beside many of their compounds, so one that has been made can seem unstable, most of all where that element is among its competing phases.", "r²SCAN can give a metal moments that are too large, or that the real one lacks, and can choose the wrong order."], "caution": "Some of these results are doubtful; see the notes after them.", "structure": {"cell": {"a": 5.172, "b": 3.095, "c": 5.765, "beta": 90.12}, "sites": [["Mn", "1a", 0, 0, 0], ["Fe", "1a", 0.4982, 0, 0.0988], ["Fe", "1b", 0.4961, 0.5, 0.5024], ["Fe", "1b", 0.9963, 0.5, 0.6019], ["P", "1a", 0.1919, 0, 0.3703], ["P", "1a", 0.686, 0, 0.7291], ["P", "1b", 0.3109, 0.5, 0.8674], ["P", "1b", 0.802, 0.5, 0.2345]], "relaxed_in": "r²SCAN", "starting_structure": "a calculated one from the Open Quantum Materials Database"}, "values": {"sites": {"Mn": {"Vzz_1e21_V_per_m2": 3.4, "asymmetry": 0.74, "Vzz_axis": "along b", "isotope": "55Mn", "quadrupole_coupling_size_MHz": 27.1, "highest_NQR_line_MHz": 7.5}, "Fe1": {"Vzz_1e21_V_per_m2": 4.6, "asymmetry": 0.7}, "Fe2": {"Vzz_1e21_V_per_m2": 3.75, "asymmetry": 0.97}, "Fe3": {"Vzz_1e21_V_per_m2": -5.37, "asymmetry": 0.48}, "P1": {"Vzz_1e21_V_per_m2": -4.37, "asymmetry": 0.12}, "P2": {"Vzz_1e21_V_per_m2": -5.62, "asymmetry": 0.38}, "P3": {"Vzz_1e21_V_per_m2": -4.47, "asymmetry": 0.35}, "P4": {"Vzz_1e21_V_per_m2": -4.93, "asymmetry": 0.61}}}, "ground_state": {"method": "r²SCAN", "program": "dft", "energy_above_hull_meV_per_atom": 23, "magnetic_order": "antiferromagnetic"}, "notes_on_the_results": {"notes": ["By Löwdin's projections, Mn's d orbitals hold 6.00 electrons, and dxy + dx²−y² − (dxz + dyz)/2 − dz² is +0.04, with z along the axis of Vzz. These counts move charge from anions to cations, so they compare only between sites with like neighbours, and to about 0.03 electron. A positive imbalance makes Vzz more positive, but uneven p orbitals, which aren't counted, often outweigh it.", "At Fe1, Fe2, Fe3, P1, P2, P3 and P4, a coarser mesh of k-points may change the gradient by up to a quarter, or by 0.04 × 10²¹ V/m² where it is small.", "Where the asymmetry is near 1, Vzz's sign and axis say little."]}, "run_times": {"this_property": ["r²SCAN single point with electric field gradients, 2 runs (16 atoms, spin-polarised): 73 s (462 k-points) and 83 s (1,008 k-points) on 16 vCPUs (AMD EPYC).", "r²SCAN single point (16 atoms, 462 k-points, spin-polarised): 90 s on 16 vCPUs (AMD EPYC).", "Together these used 66 vCPU-minutes."]}}